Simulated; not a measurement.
{"formula": "AgAlTe2", "space_group": "I-42d", "property": "band gap under pressure", "method": {"name": "r²SCAN+rVV10, from cells of slightly less and more volume with the shape and atoms relaxed, at 0 K", "program": "dft", "known_error": "In our tests of r²SCAN on nine mostly stiff crystals without moments, the gap's dE/d ln V was on average 1.0 eV from the measured one and its dE/dP 7 meV per GPa, though a soft crystal's error per GPa can be many times that."}, "notes": ["The slopes leave out spin–orbit coupling, which can change them.", "The remaining notes are on the crystal's structure and ground state.", "r²SCAN+rVV10 puts Cu's and Ag's filled d levels too high, so such a compound's gap is typically 0.6 to 1.1 eV too narrow, and can close.", "With spin–orbit coupling a gap in r²SCAN+rVV10 is usually too narrow, so it needn't be nearer the real one than the gap without."], "structure": {"cell": {"a": 6.346, "c": 12.017}, "sites": [["Ag", "4a", 0, 0, 0], ["Al", "4b", 0, 0, 0.5], ["Te", "8d", 0.2708, 0.25, 0.125]], "relaxed_in": "r²SCAN+rVV10", "starting_structure": "a measured one from the Crystallography Open Database"}, "values": {"gap_slope_with_pressure_meV_per_GPa": 84.5, "gap_slope_with_log_volume_eV": -4.22, "least_direct_gap_slope_with_log_volume_eV": -4.22, "hydrostatic_bulk_modulus_GPa": 50.0}, "ground_state": {"method": "r²SCAN+rVV10", "program": "dft", "energy_above_hull_meV_per_atom": 0, "band_gap_eV": 1.71, "band_gap_with_spin_orbit_eV": 1.55, "magnetic_order": "none"}, "notes_on_the_results": {"notes": ["With 2% less and more volume (steps of 0.02 in ln V), and the shape and atoms relaxed, the pressure changes by +1.05 and −0.95 GPa, which is a bulk modulus of 50.0 GPa. Each 1% of volume changes a by 0.32% and c by 0.37%.", "The r²SCAN+rVV10 gap changes by +86 meV when squeezed and by −83 meV when stretched, so dE/d ln V is −4.22 eV and dE/dP is 84.5 meV per GPa.", "The gap stays direct, so the least direct gap has nearly the same slope."]}, "run_times": {"this_property": ["r²SCAN+rVV10 relaxation in a fixed cell, 7 runs (8 atoms, 147 k-points): from 8 s (1 step) to 31 s (3 steps) on 16 vCPUs, summing to 2.6 min.", "r²SCAN+rVV10 single point with band energies, 3 runs (8 atoms, 36 k-points, bands at 31 k-points): 18 s each on 4 vCPUs (AMD EPYC), summing to 54 s.", "Together these used 46 vCPU-minutes."]}}